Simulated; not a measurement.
{"formula": "Ca2FeAlO5", "space_group": "Ima2", "property": "magnetic ground state among collinear orders", "method": {"name": "r²SCAN+U (U = 2.5 eV on Fe)", "program": "dft", "known_error": "On oxides and halides with a U in our tests, it told rightly whether a magnet has a net moment or is an antiferromagnet in 158 of 184, missed measured ordered moments by 0.3 μB on average, and gave an order to 10 of 11 that really have none. Its competing phases and elements may have used one too. Put on one zero, their energies agreed within 0.13 meV per atom in nine of ten, but about one magnetic run in fifty ended in another state."}, "notes": ["The moments are spins alone, and a site's is that within a sphere whose radius is about 0.4 of its atom's shortest bond.", "A label such as O3 counts that element's sites, in the structure's order.", "In our tests on oxides, the gap in r²SCAN with a U missed measured ones by 0.5 eV on average, and was about as often too wide as too narrow."], "caution": "Some of these results are doubtful; see the notes after them.", "values": {"magnetic_order": "antiferromagnetic", "kind_of_order_is_decided_in_this_method": true, "net_moment_μB_per_formula_unit": 0.0, "site_moments_μB": {"Fe": [3.88, -3.88], "O3": [0.06, -0.06]}, "list_of_orders": [{"order": "the ground state's order (spins opposed in all of the Fe–Fe pairs at 3.90 Å, none at 5.38 Å and all at 7.15 Å)", "energy_meV_per_magnetic_atom": -219}, {"order": "spins opposed in all of the Fe–Fe pairs at 3.90 Å, none at 5.38 Å and none at 7.15 Å", "energy_meV_per_magnetic_atom": -216}, {"order": "spins opposed in half of the Fe–Fe pairs at 3.90 Å, all at 5.38 Å and half at 7.15 Å", "energy_meV_per_magnetic_atom": -121}, {"order": "spins opposed in half of the Fe–Fe pairs at 3.90 Å, none at 5.38 Å and half at 7.15 Å", "energy_meV_per_magnetic_atom": -121}, {"order": "parallel spins", "energy_meV_per_magnetic_atom": 0}]}, "structure": {"cell": {"a": 14.342, "b": 5.625, "c": 5.359}, "sites": [["Ca", "8c", 0.1095, 0.0306, 0], ["Fe", "4a", 0, 0, 0.4899], ["Al", "4b", 0.25, 0.5757, 0.0312], ["O", "4b", 0.25, 0.6495, 0.3596], ["O", "8c", 0.0149, 0.7462, 0.2416], ["O", "8c", 0.1463, 0.0724, 0.4633]], "relaxed_in": "r²SCAN+U (U = 2.5 eV on Fe)", "starting_structure": "a calculated one from the Materials Project"}, "ground_state": {"method": "r²SCAN+U", "program": "dft", "energy_above_hull_meV_per_atom": 0}, "notes_on_the_results": {"notes": ["By their coarse meshes of k-points, the list's energies can be several meV off.", "Spins are opposed in all of the Fe–Fe pairs at 3.88 Å and in none at 5.36 Å. The spins form alternating (110) layers, 2.6 Å apart. The pairs that O bridges at over 140° are Fe–O–Fe at 3.88 Å (167°), all opposed.", "This is the lowest state found from nine collinear starts. The list's distances and energies, per Fe, are from rougher runs with fewer k-points, on the structure relaxed from parallel spins. With the two compared states relaxed and with the full k-points, this state lies 222 meV per Fe below parallel spins. The list leaves out further states, from −120 up."]}}